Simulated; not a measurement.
{"film": "amorphous In–Zn oxide (In:Zn = 1:3)", "defect": "one H in an oxygen vacancy", "method": "Plane-wave PAW DFT in VASP 6.6.1, with the potentials In_d, Ga_d_GW, Zn, O and H, at 450 eV, in a periodic amorphous cell of about 72 metal atoms, made self-consistent at the one k-point (¼, ¼, ¼). Each run begins with a rough one in PBEsol, which in a charged cell gives a BRMIX warning, as it starts from neutral atoms. Every run is a single point at a structure that r²SCAN relaxed in our DFT code, in a cell that a learned potential had quenched. A defect's structure is a minimum from a search about one site. It needn't be the lowest there, nor its charge the stable one. The cell has one defect for about 100 O, and a uniform background cancels any charge. Its O are matched to the perfect film's by the least movement, which also names any vacant site, and a distance from the defect is from the nearest of that site and its H. r²SCAN and LAK are meta-GGAs, and HSE06 is a screened hybrid. A shift is a core electron's binding energy, as XPS sees it, less its element's mean in the perfect cell. An initial-state shift has no hole, and is that of the depth of r²SCAN's 1s level, for the metals too. A shift with the hole comes from the cost in total energy of taking an electron from one atom's O 1s, In 3d, Ga 2p or Zn 2p shell and out of the cell, while the valence electrons relax, without spin, and the atoms and the other core electrons are held. That cost less the 1s level's depth is set against its mean over eight O, or two atoms of that metal, drawn at random from the perfect cell, and the difference is added to the initial-state shift. A defect's cell is aligned with the perfect one on the levels of the half of the atoms that lie furthest from the defect. The atoms described are any hydroxyl's O, the nearest metal to any H on metal and, where electrons are trapped, the nearby metal or pair of metals whose spheres gain most s electrons in r²SCAN. Beside an H, those must also match the metals that hold the electrons in our DFT code. If that leaves no O or no metal, the most changed one is added, which is that within 4 Å whose 1s level the defect moves most, up or down. In, Ga and Zn count as bonded to O within 2.65, 2.35 and 2.5 Å, and to H within 2.45, 2.2 and 2.25, and H to O within 1.3.", "film's_making": "The film is modelled by 7 cubic, periodic and stoichiometric cells of 153 atoms, with no surface and no hydrogen of their own. A learned potential cooled each from a melt, at 30 K/ps from 1,900 to 700 K, at no pressure. Most compositions were cooled more slowly, but those like this one then tend to crystallise. 3 more of this film's cells were dropped for beginning to crystallise. r²SCAN relaxed the cells to zero pressure, though a cube keeps a shear stress of about 1 GPa, and aged them: it put a vacancy (neutral, and +2) or a proton at each O, or a hydride beside each metal atom, relaxed, undid that and relaxed again, and kept any form that was over 0.04 eV lower with no O–O or metal–metal bond. A wider search can still find lower ones. A sputtered or ALD film isn't made so, and its structure may differ.", "known_errors": "An initial-state shift can have the wrong sign beside a defect: in our first 450 or so defects, r²SCAN's hole added 0.4 to 1.0 eV at a hydroxyl, and took 0.3 to 1.0 eV from a metal with trapped electrons, 0.2 ± 0.1 from a hydride's metal and 0.1 ± 0.2 from an O beside a vacancy. Beside a charged defect that was alone, with no free carriers, the shifts would be roughly 0.2 eV higher for each positive charge and lower for each negative one, which can be 100% of them, and that isn't added. The few drawn atoms leave the zero of the shifts with a hole unsure by about 0.04 eV, or 8% of a shift of 0.5 eV. In five defects' cells, a cutoff of 600 eV or four k-points moved r²SCAN's shifts by at most 0.01 eV, or 2% of their mean size. Between gases, such shifts were within about 5% of those of PySCF with all electrons, though each metal had only two or three gases. No larger cell was tried, and no second code has repeated a film.", "lab_check": "Against hydroxyls' measured O 1s shifts in eight crystalline hydroxides and oxyhydroxides, r²SCAN's were 14% (0.16 eV) off on average, mostly too small, which passes our bar of 25%. LAK's and HSE06's were 12% off. In amorphous InGaZnO₄, ZnGa₂O₄ and ZnAl₂O₄, seven separations of O 1s from a metal's line, less the same in that metal's own oxide, were 92% (0.23 eV) off in r²SCAN, which misses that bar, though the sources themselves scatter by 0.1 to 0.3 eV. The shifts of metal–metal bonds in GaSe and InSe had the right sign and were 33% too small, but are too few for a test. No shift at a vacancy or a hydride was checked.", "series": "XPS shifts: single H atoms in oxygen vacancies in amorphous In–Zn oxide (In:Zn = 1:3)", "cell": {"name": "cell 7, site 83", "atoms_with_no_defect": "In18 Zn54 O81", "side_Å": 12.42, "film's_density_g/cm³": 6.03}, "charge": "−1", "hydrogen_is": "H on metal", "metals_about_the_vacant_site_in_the_perfect_film": "InZn3", "atoms_within_4_Å_of_the_defect_or_described_below,_by_their_numbers_in_this_cell,_xyz_in_Å": "the vacant site: 1.36 1.75 -1.99; H 152: 0.00 0.00 0.00; Zn 55: 1.23 0.55 -2.76; Zn 33: 2.47 2.44 -1.30; Zn 21: 0.12 0.66 1.47; Zn 52: 0.51 -1.58 0.07; In 0: -0.64 2.18 -1.46; O 96: -1.34 -1.85 -0.89; Zn 66: 2.12 2.83 -4.06; O 93: -0.40 2.39 0.59; O 138: -0.79 0.51 -2.81; O 77: 3.42 3.37 -2.75; O 101: 2.35 -1.27 0.56; O 86: 1.72 1.03 -4.69; O 134: -2.58 -0.12 1.50; O 135: 2.01 -1.19 -2.37; O 145: 3.78 1.35 -0.19; O 76: -0.37 4.25 -1.65; O 146: 0.07 -0.78 2.97; Zn 37: 3.26 -0.53 -0.93; O 148: 1.82 1.39 2.30; O 103: 2.48 3.79 0.29; O 129: 0.43 3.52 -4.73; Zn 27: -1.63 -1.39 -2.74; O 125: 0.21 -3.34 0.97; In 12: -3.34 -1.18 -0.10; Zn 23: 0.64 4.11 0.75; Zn 46: -0.07 1.63 -5.41; Zn 25: -1.93 -1.13 3.00; In 3: 2.76 -0.59 2.48; Zn 41: -0.55 4.64 -3.49; Zn 28: -1.40 -3.62 -0.02; Zn 45: 3.31 2.37 1.43; Zn 47: -1.87 3.15 1.59", "about_this_form": ["In r²SCAN this form's highest filled level lies over the conduction edge or within 0.3 eV of it, so in a larger cell the band may take its electrons.", "Its H is bonded as at charge +1, and metals nearby trap the two further electrons. Except in Ga-rich films with no In, such forms nearly always lie over their site's form at +1 in HSE06, even with the Fermi level at the conduction edge."], "atoms": [{"line": "O 1s of atom 101", "is": "the most changed O within 4 Å", "neighbours_(and_how_many_O_each_metal_has)": "Zn at 1.89 Å (4 O), Zn at 1.94 Å (3 O), In at 2.08 Å (5 O)", "from_the_defect_Å": 2.73, "in_the_perfect_film": "Zn at 1.86 Å (3 O), Zn at 2.00 Å (4 O), Zn at 2.10 Å (4 O), In at 2.20 Å (5 O)", "moved_from_there_Å": 0.93, "initial-state_shift_in_r²SCAN_eV": -0.85, "of_which_the_change_from_the_perfect_film_eV": -1.14, "shift_with_the_hole_eV": {"r²SCAN": -0.86, "LAK": -0.86, "HSE06": -0.93}}, {"line": "Zn 2p of atom 21", "is": "the nearest metal to an H on metal", "neighbours": "O at 2.00, 2.02 and 2.08 Å; H at 1.62 Å; nearest metal Zn at 2.68 Å", "from_the_defect_Å": 1.62, "in_the_perfect_film": "O at 1.91, 2.01, 2.03 and 2.10 Å; nearest metal Zn at 2.84 Å", "moved_from_there_Å": 0.23, "initial-state_shift_in_r²SCAN_eV": 0.58, "of_which_the_change_from_the_perfect_film_eV": 0.05, "shift_with_the_hole_eV": {"r²SCAN": 0.35, "LAK": 0.31, "HSE06": 0.32}}, {"line": "Zn 2p of atom 55", "is": "a metal with a share of the trapped electrons", "neighbours": "O at 1.94, 2.02 and 2.04 Å; nearest metal Zn at 2.69 Å", "from_the_defect_Å": 1.44, "in_the_perfect_film": "O at 1.93, 1.95, 1.97 and 2.02 Å; nearest metal Zn at 2.83 Å", "moved_from_there_Å": 0.6, "s_electrons_gained_in_r²SCAN": 0.05, "initial-state_shift_in_r²SCAN_eV": 0.64, "of_which_the_change_from_the_perfect_film_eV": 0.68, "shift_with_the_hole_eV": {"r²SCAN": -0.01, "LAK": -0.12, "HSE06": -0.07}}], "other_atoms_within_4_Å": {"columns": "the atom (and its neighbours), its distance from the defect in Å, its initial-state shift in r²SCAN, and the change in that from the perfect film, in eV", "rows": ["Zn 33 (3 O, was 4 O) 1.47 0.55 0.82", "Zn 52 (3 O and 1 H, was 3 O) 1.66 0.41 -0.51", "In 0 (4 O, was 5 O) 2.11 0.00 0.33", "O 96 (InZn3) 2.45 -0.49 -0.44", "Zn 66 (4 O) 2.46 0.18 0.37", "O 93 (InZn3) 2.49 0.09 -0.36", "O 138 (In2Zn2) 2.62 -0.12 0.04", "O 77 (Zn4) 2.73 -0.12 0.09", "O 86 (InZn3) 2.81 0.18 0.04", "O 134 (InZn2) 2.99 -0.25 -0.01", "O 135 (Zn4) 3.04 0.23 -0.26", "O 145 (InZn3) 3.04 -0.17 -0.15", "O 76 (InZn2, was InZn3) 3.06 -0.34 -0.09", "O 146 (InZn3) 3.07 0.21 -0.07", "Zn 37 (4 O) 3.16 -0.14 -0.53", "O 148 (InZn3) 3.24 0.25 0.13", "O 103 (Zn4) 3.26 0.41 -0.19", "O 129 (InZn3) 3.40 -0.06 -0.02", "Zn 27 (4 O, was 5 O) 3.48 -0.28 -0.06", "O 125 (InZn3) 3.48 0.01 -0.15", "In 12 (5 O) 3.54 -0.41 -0.06", "Zn 23 (4 O, was 5 O) 3.69 0.26 -0.09", "Zn 46 (5 O, was 4 O) 3.71 -0.10 -0.09", "Zn 25 (4 O) 3.74 -0.13 0.03", "In 3 (5 O) 3.76 -0.15 -0.24", "Zn 41 (4 O) 3.77 -0.42 -0.10", "Zn 28 (4 O) 3.88 -0.01 -0.20", "Zn 45 (4 O) 3.99 -0.01 0.01", "Zn 47 (4 O) 3.99 0.05 -0.07"]}, "initial-state_shifts_in_r²SCAN_of_the_cell's_80_O": {"mean_change_from_the_perfect_film_of_the_15_within_4_Å_eV": -0.17, "greatest_eV": {"here": 0.55, "at_the_same_sites_in_the_perfect_film": 0.6}, "number_over_+0.8_eV": {"here": 0, "at_the_same_sites_in_the_perfect_film": 0}}, "rough_addition_to_the_shifts_beside_the_defect_if_it_were_alone,_with_no_background_or_free_carriers,_as_a_point_charge_in_the_film's_calculated_static_permittivity_eV": -0.2, "mean_seconds_for_one_hole_on_16_vCPUs,_with_the_last_two_starting_from_r²SCAN's_orbitals": {"the start in PBEsol": 160, "r²SCAN": 268, "LAK": 412, "HSE06": 1729}, "run_times": ["r²SCAN ground state, with core levels and field gradients, in VASP, 2 runs (153 atoms): 355 to 539 s each on 16 vCPUs (AMD EPYC, Intel Xeon).", "single points with a core hole in r²SCAN, then LAK, then HSE06, in VASP, 3 runs (153 atoms): 2,162 to 2,837 s each on 16 vCPUs (AMD EPYC, Intel Xeon).", "LAK ground state, with core levels and field gradients, in VASP (153 atoms): 680 s on 16 vCPUs (AMD EPYC).", "HSE06 ground state, with core levels and field gradients, in VASP (153 atoms): 2,462 s on 16 vCPUs (AMD EPYC)."]}